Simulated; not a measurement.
{"material": "Os(0001) on N-ended Ta₂N(−12−11) (ε-Fe₂N structure)", "family": "metal films on conducting carbides and nitrides", "design": {"metal": "Os(0001)", "substrate": "Ta2N(-12-11):N"}, "interface": "Os(0001) on N-ended Ta₂N(−12−11) (ε-Fe₂N structure)", "metal_structure": "hcp", "model": "A clean film on a clean face, at 0 K. It is strained to a common cell with at least six of its atoms to a layer, and never to a smaller one or a multiple of that, even where the two lattices match, so it usually meets the face at many different sites. The work of adhesion is the work to part them, or twice the metal's surface energy if that is less. The contact angle follows from it by the Young–Dupré equation.", "method": "r²SCAN+rVV10 with PAW at 450 eV, in the DFT code. The learned potential PET-MAD searched for the face's reconstruction and the film's placing, and DFT relaxed the lowest that it found, with the ceramic's lower half held and the film's outer layers rigid. There is no dipole correction. Each material's crystal and surface energy, and an insulator's band edges, were calculated once beforehand, and aren't among this design's timed runs.", "check_against_measurements": {"summary": "The work of adhesion was compared with published wetting, mostly read at second hand (Samsonov 1980, Xiao 1996, Nicholas 1998, Frage 2002, and others). Nearly all is of liquid drops, whose works were divided by 0.78, the median ratio of the liquids' measured tensions to the calculated surface energies. Only six pairs on these crystals were scored, too few for a verdict. Changes between Ag, Cu, Co and Ni on TiN were 0.89 J/m² off, against 1.68 for predicting none. The one change of substrate was 2.7 J/m² off, against a single doubtful angle for Co on ZrN, so the least change is supported only for a change of metal. On TiN and TiC, Ag, Cu, Co and Sn came out 0.5 to 1.2 J/m² too high. Pairs that reacted in the laboratory or were disputed were left out, though some are allowed here, such as Co on TiC. The angle was not scored, and the height is unchecked. Those six are all on the rock salt structure. Two that were found later, Cu on Mo₂C and Ag on Ti₂SnC, were missed by 0.1 and 0.2 J/m². The second was calculated to wet fully, so its value is just twice silver's surface energy. The other structures are unchecked, as are films of Sb, Bi and compounds.", "properties": {"work of adhesion": {"bar": "missed, with an error in a change of 1.30 J/m² where at most 0.45 was allowed, on 4 independent changes where 8 were needed", "least_change_taken_as_resolved": "1.5 J/m²"}}}, "warnings": ["This face's ending names its highest atoms, or an ionic crystal's highest cation, which needn't make up its whole outer plane."], "work_of_adhesion_J_per_m2": 4.36, "work_to_part_J_per_m2": 4.36, "work_to_part_before_sides_relax_J_per_m2": 5.27, "work_to_part_by_PET_MAD_J_per_m2": 3.76, "given_back_as_sides_relax_J_per_m2": {"film": 0.23, "ceramic": 0.68}, "contact_angle_degrees": 79, "metal_surface_energy_J_per_m2": 3.64, "ceramic_surface_energy_mean_of_both_faces_J_per_m2": 2.78, "first_layer_above_highest_ceramic_atom_angstrom": 1.57, "first_layer_to_nearest_ceramic_atom": {"Os–Ta": {"least_angstrom": 2.51, "mean_angstrom": 2.77, "film_atoms": 8, "film_atoms_near_the_least": 6, "near_means_within_angstrom": 0.35}, "Os–N": {"least_angstrom": 2.04, "mean_angstrom": 2.85, "film_atoms": 8, "film_atoms_near_the_least": 2, "near_means_within_angstrom": 0.35}}, "in_the_top_angstrom_of_a_cell_of_the_bare_face": "3 N and 2 Ta", "area_angstrom2": 51.1, "film_principal_strains": [0.0226, -0.0333], "angle_as_laid_between_film_shortest_in_plane_bond_and_face_shortest_repeat_degrees": 19.3, "k_mesh": [4, 4, 1], "crystals": ["Ta₂N is indexed in P-31m, with a = 5.279 Å, c = 4.921 Å, as DFT relaxed it. It started from the Materials Project's entry mp-1079438, which PET-MAD relaxed first."], "structure_relaxed_by_PET_MAD": {"cell_angstrom": [[1.424, 7.075, 0.0], [-7.217, 0.0, 0.0], [0.0, 0.0, 27.226]], "elements": ["Ta", "Ta", "Ta", "N", "N", "Ta", "Ta", "Ta", "N", "Ta", "Ta", "Ta", "N", "N", "Ta", "Ta", "Ta", "N", "Ta", "Ta", "Ta", "N", "N", "Ta", "Ta", "Ta", "N", "Ta", "Ta", "Ta", "N", "N", "Ta", "Ta", "Ta", "N", "Os", "Os", "Os", "Os", "Os", "Os", "Os", "Os", "Os", "Os", "Os", "Os", "Os", "Os", "Os", "Os", "Os", "Os", "Os", "Os", "Os", "Os", "Os", "Os", "Os", "Os", "Os", "Os", "Os", "Os", "Os", "Os"], "positions_angstrom": [[-5.259, 1.602, 5.676], [0.049, 3.865, 5.649], [-1.993, 6.359, 5.649], [-0.21, 1.796, 5.5], [-4.072, 6.513, 5.501], [-4.311, 4.387, 5.88], [-2.342, 1.981, 5.88], [1.061, 6.776, 5.95], [-0.458, 5.533, 6.813], [-1.964, 4.3, 7.81], [-0.057, 1.908, 7.843], [-3.933, 6.642, 7.844], [-4.104, 4.486, 7.971], [-2.204, 2.166, 7.97], [-2.381, 0.018, 8.198], [-6.243, 4.736, 8.197], [-4.323, 2.368, 8.208], [-5.792, 1.166, 9.18], [1.345, 7.02, 10.174], [-3.883, 4.674, 10.215], [-1.992, 2.322, 10.184], [-2.182, 0.176, 10.402], [-6.028, 4.888, 10.378], [-6.259, 2.765, 10.484], [-4.31, 0.36, 10.448], [-0.947, 5.102, 10.624], [-2.434, 3.89, 11.641], [-3.942, 2.707, 12.612], [-2.109, 0.358, 12.638], [-5.829, 4.957, 12.563], [-6.041, 2.838, 12.657], [-4.197, 0.586, 12.49], [-2.833, 5.579, 12.949], [-0.892, 3.005, 12.841], [-6.239, 0.727, 12.813], [0.914, 6.602, 13.638], [-6.596, 8.038, 15.101], [-7.028, 10.77, 15.268], [-4.053, 7.15, 15.318], [-4.433, 9.813, 15.192], [-6.294, 5.397, 15.312], [-8.776, 6.293, 15.272], [-1.897, 8.935, 15.221], [-2.359, 11.524, 15.139], [-5.634, 6.867, 17.396], [-6.005, 9.5, 17.349], [-3.104, 5.941, 17.411], [-3.465, 8.64, 17.355], [-3.85, 11.261, 17.388], [-7.796, 5.088, 17.419], [-8.143, 7.749, 17.401], [-1.334, 10.383, 17.376], [-6.607, 8.042, 19.57], [-6.975, 10.695, 19.57], [-4.079, 7.158, 19.57], [-4.447, 9.811, 19.57], [-6.239, 5.389, 19.57], [-8.767, 6.273, 19.57], [-1.918, 8.926, 19.57], [-2.286, 11.579, 19.57], [-5.642, 6.863, 21.726], [-6.01, 9.516, 21.726], [-3.113, 5.978, 21.726], [-3.481, 8.632, 21.726], [-3.849, 11.284, 21.726], [-7.802, 5.094, 21.726], [-8.17, 7.747, 21.726], [-1.321, 10.4, 21.726]]}, "structure_relaxed_by_DFT": {"cell_angstrom": [[1.424, 7.075, 0.0], [-7.217, 0.0, 0.0], [0.0, 0.0, 27.226]], "elements": ["Ta", "Ta", "Ta", "N", "N", "Ta", "Ta", "Ta", "N", "Ta", "Ta", "Ta", "N", "N", "Ta", "Ta", "Ta", "N", "Ta", "Ta", "Ta", "N", "N", "Ta", "Ta", "Ta", "N", "Ta", "Ta", "Ta", "N", "N", "Ta", "Ta", "Ta", "N", "Os", "Os", "Os", "Os", "Os", "Os", "Os", "Os", "Os", "Os", "Os", "Os", "Os", "Os", "Os", "Os", "Os", "Os", "Os", "Os", "Os", "Os", "Os", "Os", "Os", "Os", "Os", "Os", "Os", "Os", "Os", "Os"], "positions_angstrom": [[-5.259, 1.602, 5.676], [0.049, 3.865, 5.649], [-1.993, 6.359, 5.649], [-0.21, 1.796, 5.5], [-4.072, 6.513, 5.501], [-4.311, 4.387, 5.88], [-2.342, 1.981, 5.88], [1.061, 6.776, 5.95], [-0.458, 5.533, 6.813], [-1.964, 4.3, 7.81], [-0.057, 1.908, 7.843], [-3.933, 6.642, 7.844], [-4.104, 4.486, 7.971], [-2.204, 2.166, 7.97], [-2.381, 0.018, 8.198], [-6.243, 4.736, 8.197], [-4.323, 2.368, 8.208], [-5.792, 1.166, 9.18], [1.361, 7.018, 10.162], [-3.874, 4.676, 10.189], [-1.981, 2.319, 10.166], [-2.167, 0.171, 10.378], [-6.033, 4.898, 10.358], [-6.248, 2.763, 10.482], [-4.306, 0.363, 10.441], [-0.96, 5.103, 10.569], [-2.44, 3.879, 11.621], [-3.954, 2.69, 12.612], [-2.105, 0.354, 12.591], [-5.82, 4.996, 12.522], [-6.038, 2.861, 12.644], [-4.187, 0.577, 12.468], [-2.847, 5.584, 12.926], [-0.904, 2.988, 12.84], [-6.242, 0.716, 12.78], [0.893, 6.584, 13.618], [-6.578, 8.017, 15.081], [-6.992, 10.781, 15.226], [-4.032, 7.126, 15.279], [-4.414, 9.805, 15.134], [-6.259, 5.397, 15.28], [-8.766, 6.284, 15.222], [-1.83, 8.956, 15.143], [-2.34, 11.508, 15.109], [-5.606, 6.852, 17.367], [-5.974, 9.498, 17.325], [-3.079, 5.947, 17.384], [-3.438, 8.628, 17.286], [-3.818, 11.248, 17.353], [-7.772, 5.074, 17.396], [-8.121, 7.743, 17.36], [-1.285, 10.383, 17.348], [-6.579, 8.037, 19.492], [-6.947, 10.69, 19.492], [-4.051, 7.153, 19.492], [-4.419, 9.806, 19.492], [-6.211, 5.384, 19.492], [-8.739, 6.268, 19.492], [-1.89, 8.921, 19.492], [-2.258, 11.574, 19.492], [-5.614, 6.858, 21.648], [-5.982, 9.511, 21.648], [-3.085, 5.974, 21.648], [-3.453, 8.627, 21.648], [-3.821, 11.28, 21.648], [-7.774, 5.089, 21.648], [-8.142, 7.742, 21.648], [-1.293, 10.395, 21.648]]}, "run_times": ["search of a film's placings with PET-MAD (68 atoms): 58 s on 16 vCPUs (AMD EPYC).", "r²SCAN+rVV10 relaxation of a slab, 5 runs (32 to 68 atoms): 71 to 506 s each on 16 vCPUs (AMD EPYC, Intel Xeon)."]}